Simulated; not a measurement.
{"formula": "HgFe2Br6Cl2", "space_group": "P-3", "property": "relaxed structure and formation energy", "method": {"name": "r²SCAN+U+rVV10 (U = 2.5 eV on Fe)", "program": "dft", "known_error": "On oxides and halides with a U in our tests, it missed measured formation enthalpies by 0.03 eV per atom and volumes by 2% on average. Its competing phases and elements may have used any of our builds. Put on one zero, their energies agreed within 0.13 meV per atom in nine of ten, but about one magnetic run in fifty ended in another state."}, "notes": ["A learned potential took the relaxation's first steps, and DFT finished it. No distortion of lower symmetry was looked for, except any that an order of spins or orbitals brings, so the crystal may be unstable against one.", "The values with spin–orbit coupling rest on a further run, with no atom moved and the spins started along c. All the others leave it out.", "The hull is built from a list of measured and predicted phases of these elements, in the same method. Most of those were relaxed by a learned potential and then loosely by DFT, which in a few left the potential's cell as it was.", "The energies of the metals with a U, and of O₂, F₂ and Cl₂, each have a shift that is fitted to measured formation enthalpies.", "Our list of phases has no other structure of this formula, so none was compared.", "Its gap is called direct or indirect in the zone of the magnetic cell, which is twice as large as the crystal's primitive cell and folds its bands.", "In our tests on five chlorides and bromides, the gap in r²SCAN with a U was up to 1.5 eV too narrow.", "r²SCAN+U+rVV10 can choose the wrong magnetic order, or give one to a crystal that really has none."], "caution": "Some of these results are doubtful; see the notes after them.", "structure": {"cell": {"a": 6.671, "c": 9.273}, "sites": [["Hg", "1a", 0, 0, 0], ["Fe", "2d", "1/3", "2/3", 0.2636], ["Br", "6g", -0.0097, 0.3355, 0.1783], ["Cl", "2d", "1/3", "2/3", 0.4945]], "relaxed_in": "r²SCAN+U+rVV10 (U = 2.5 eV on Fe)", "before_relaxation": {"source": "a calculated one from the Alexandria database", "space_group": "P-3", "cell": {"a": 6.88, "c": 9.733}, "sites": [["Hg", "1a", 0, 0, 0], ["Fe", "2d", "1/3", "2/3", 0.2527], ["Br", "6g", 0.0035, 0.338, 0.1744], ["Cl", "2d", "1/3", "2/3", 0.4727]]}}, "values": {"formation_energy_eV_per_atom": -0.636, "energy_above_hull_meV_per_atom": 86, "band_gap_eV": 1.81, "gap_is_direct": false, "least_direct_gap_eV": 1.84, "density_g_per_cm3": 4.01, "volume_Å3_per_atom": 32.48, "magnetic_order": "antiferromagnetic", "kind_of_order_is_decided_in_this_method": true, "net_moment_μB_per_formula_unit": 0.0, "formation_energy_with_spin_orbit_eV_per_atom": -0.632, "band_gap_with_spin_orbit_eV": 1.77, "dimensions_of_bonding": 2, "is_polar": false, "nearest_neighbours_Å": {"Fe–Cl": 2.14, "Fe–Br": 2.38, "Hg–Br": 2.81}, "neighbours": {"Hg": "6 Br at 2.81 Å [HgBr₆ octahedron]", "Fe": "1 Cl at 2.14 Å and 3 Br at 2.38 Å [FeClBr₃ tetrahedron]", "Br": "1 Fe at 2.38 Å and 1 Hg at 2.81 Å (Fe–Br–Hg 123°)", "Cl": "1 Fe at 2.14 Å"}, "lowest_mixture_of_other_formulas": [{"formula": "FeBr3", "space_group": "R-3", "share_of_atoms": 0.485, "formation_energy_eV_per_atom": -0.658, "structure_is_from": "the Materials Project"}, {"formula": "HgBr2", "space_group": "Cmc2_1", "share_of_atoms": 0.273, "formation_energy_eV_per_atom": -0.542, "structure_is_from": "the Materials Project"}, {"formula": "FeCl3", "space_group": "R-3", "share_of_atoms": 0.242, "formation_energy_eV_per_atom": -1.054, "structure_is_from": "the Materials Project"}], "energy_above_that_mixture_meV_per_atom": 86}, "notes_on_the_results": {"notes": ["Through its 6 Br, Hg shares corners with 6 Fe. Through its 3 Br and 1 Cl, Fe shares corners with 3 Hg.", "The strongest bonds, judged by their lengths, form layers, and the shortest contact between those is Br–Cl at 3.72 Å.", "The formation energy is relative to solid Hg, Fe's fitted energy, solid Br₂ and Cl₂'s fitted energy.", "In its magnetic order, a distortion shifts atoms by up to 0.01 Å, which is averaged out in the structure that is given.", "Occupations of the d shells' natural orbitals, out of 1 for each spin, with U = 2.5 eV on Fe: Fe, majority 1.00 × 4, 0.99 and minority 0.26 × 3, 0.13 × 2."]}, "run_times": {"relaxation_and_ground_state": ["The learned potential PET-OMat, first guess at the structure, which DFT may not use (11 atoms): 11 s on 4 vCPUs (AMD EPYC).", "r²SCAN+U+rVV10 single point, 8 runs: from 9 s (11 atoms, 18 k-points, light settings) to 28 s (22 atoms, 9 k-points, spin-polarised, light settings) on 4 vCPUs (Intel Xeon), summing to 2.0 min.", "r²SCAN+U+rVV10 single point, 4 runs (22 atoms, 12 k-points, spin-polarised, light settings): 6 to 14 s each on 16 vCPUs, summing to 40 s.", "r²SCAN+U+rVV10 relaxation, 4 runs (spin-polarised): from 9 s (11 atoms, 150 k-points, 2 steps) to 34 s (22 atoms, 72 k-points, 4 steps) on 16 vCPUs, summing to 83 s.", "r²SCAN+U+rVV10 single point with band energies, 4 runs (22 atoms, spin-polarised): from 11 s (12 k-points, bands at 12 k-points) to 90 s (72 k-points, bands at 83 k-points) on 16 vCPUs, summing to 2.9 min.", "r²SCAN+U+rVV10+SOC single point with band energies (22 atoms, 12 k-points, bands at 12 k-points): 39 s on 16 vCPUs (Intel Xeon).", "Together these used 99 vCPU-minutes."]}}